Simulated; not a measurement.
{"formula": "Ag3Co2Br8", "space_group": "C2/m", "property": "relaxed structure and formation energy", "method": {"name": "r²SCAN+U+rVV10 (U = 2.3 eV on Co)", "program": "dft", "known_error": "On oxides and halides with a U in our tests, it missed measured formation enthalpies by 0.03 eV per atom and volumes by 2% on average. Its competing phases and elements may have used any of our builds. Put on one zero, their energies agreed within 0.13 meV per atom in nine of ten, but about one magnetic run in fifty ended in another state."}, "notes": ["The hull is built from a list of measured and predicted phases of these elements, in the same method. Most of those were relaxed by a learned potential and then loosely by DFT, which in a few left the potential's cell as it was.", "The energies of the metals with a U, and of O₂, F₂ and Cl₂, each have a shift that is fitted to measured formation enthalpies.", "The states at the Fermi level are averaged over about 0.1 eV.", "A label such as Ag1 counts that element's sites, in the structure's order.", "The formation energy is relative to fcc Ag, Co's fitted energy and solid Br₂.", "Our list of phases has no other structure of this formula, so none was compared.", "r²SCAN+U+rVV10 can choose the wrong magnetic order, or give one to a crystal that really has none."], "caution": "Some of these results are doubtful; see the notes after them.", "structure": {"cell": {"a": 13.227, "b": 8.063, "c": 6.823, "beta": 108.03}, "sites": [["Ag", "2a", 0, 0, 0], ["Ag", "4h", 0, 0.278, 0.5], ["Co", "4i", 0.3173, 0, 0.8674], ["Br", "4i", 0.1235, 0, 0.7374], ["Br", "4i", 0.3578, 0, 0.2355], ["Br", "8j", 0.1246, 0.2508, 0.2597]], "relaxed_in": "r²SCAN+U+rVV10 (U = 2.3 eV on Co)", "before_relaxation": {"source": "a calculated one from the Alexandria database", "space_group": "C2/m", "cell": {"a": 13.436, "b": 8.114, "c": 7.01, "beta": 108.94}, "sites": [["Ag", "2a", 0, 0, 0], ["Ag", "4h", 0, 0.2834, 0.5], ["Co", "4i", 0.3146, 0, 0.8668], ["Br", "4i", 0.1254, 0, 0.7367], ["Br", "4i", 0.3568, 0, 0.2205], ["Br", "8j", 0.1254, 0.2588, 0.2526]]}}, "values": {"formation_energy_eV_per_atom": -0.47, "energy_above_hull_meV_per_atom": 57, "band_gap_eV": 0.0, "states_at_fermi_level_per_eV_per_atom": 0.57, "unenhanced_sommerfeld_coefficient_mJ_per_K2_per_mol_of_atoms": 1.34, "density_g_per_cm3": 5.19, "volume_Å3_per_atom": 26.61, "magnetic_order": "ferromagnetic", "kind_of_order_is_decided_in_this_method": true, "net_moment_μB_per_formula_unit": 5.16, "dimensions_of_bonding": 3, "is_polar": false, "nearest_neighbours_Å": {"Co–Br": 2.4, "Ag–Br": 2.67}, "neighbours": {"Ag1": "6 Br (2 at 2.77 and 4 at 2.85 Å) [AgBr₆ octahedron, angles 87 to 93°]", "Ag2": "6 Br (2 at 2.67, 2 at 2.81 and 2 at 2.95 Å) [AgBr₆ octahedron, uneven bonds, angles 81 to 101°]", "Co": "4 Br (1 at 2.40, 2 at 2.41 and 1 at 2.44 Å) [CoBr₄ tetrahedron, angles 104 to 113°]", "Br1": "1 Co at 2.44 Å and 3 Ag (1 at 2.77 and 2 at 2.95 Å)", "Br2": "1 Co at 2.40 Å and 2 Ag at 2.81 Å", "Br3": "1 Co at 2.41 Å and 2 Ag at 2.67 and 2.85 Å"}, "shortest_distances_of_other_pairs_Å": {"Ag–Ag": 3.58}, "lowest_mixture_of_other_formulas": [{"formula": "Ag3Br4", "space_group": "C2/m", "share_of_atoms": 0.538, "formation_energy_eV_per_atom": -0.397, "structure_is_by_analogy": true}, {"formula": "CoBr2", "space_group": "P-3m1", "share_of_atoms": 0.462, "formation_energy_eV_per_atom": -0.679, "structure_is_from": "the Materials Project"}], "energy_above_that_mixture_meV_per_atom": 57}, "notes_on_the_results": {"notes": ["DFT reaches this structure both by itself and after a learned potential has taken the relaxation's first steps. No distortion of lower symmetry was looked for, except any that an order of spins or orbitals brings, so the crystal may be unstable against one.", "Through its 6 Br, each Ag shares edges with 4 Ag, and corners with 6 Co. Through its 4 Br, Co shares corners with 9 Ag.", "Occupations of the d shells' natural orbitals, out of 1 for each spin, with U = 2.3 eV on Co: Co, majority 1.00 × 3, 0.99 × 2 and minority 0.99 × 2, 0.13, 0.12 × 2.", "The electrons with a U may settle in several states, and this is the lowest that a search found in this cell.", "The crystal comes out as a metal with its U, which suits insulators: a U favours moments, and an order of charges or orbitals that would open a gap can be missed."]}, "run_times": {"relaxation_and_ground_state": ["The learned potential PET-OMat, first guess at the structure, which DFT may not use (13 atoms): 13 s on 4 vCPUs (AMD EPYC).", "r²SCAN+U+rVV10 single point, 8 runs (13 atoms): from 12 s (60 k-points, light settings) to 44 s (30 k-points, spin-polarised) on 4 vCPUs (Intel Xeon), summing to 3.2 min.", "r²SCAN+U+rVV10 single point, 19 runs (spin-polarised): from 10 s (13 atoms, 60 k-points, light settings) to 1.7 min (52 atoms, 20 k-points, light settings) on 16 vCPUs (Intel Xeon), summing to 8.9 min.", "r²SCAN+U+rVV10 search for the lowest filling of the orbitals, 3 runs (13 atoms, 9 k-points, spin-polarised, light settings): 35 s to 2.5 min each on 4 vCPUs (Intel Xeon), summing to 5.4 min.", "r²SCAN+U+rVV10 relaxation, 2 runs (13 atoms, spin-polarised): 31 s (48 k-points, 5 steps) and 48 s (120 k-points, 7 steps) on 16 vCPUs (Intel Xeon).", "r²SCAN+U+rVV10 single point with band energies, 2 runs (13 atoms, 288 k-points, spin-polarised): 39 s (bands at 20 k-points) and 62 s (bands at 220 k-points) on 16 vCPUs (Intel Xeon).", "Together these used 3.8 vCPU-hours."]}}